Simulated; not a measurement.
{"formula": "La4Ni3O8", "space_group": "I4/mmm", "property": "vacancy", "of": {"defect": "Ni vacancy", "site": ["Ni", "4e", 0, 0, 0.1196], "charge": 0}, "method": {"name": "r²SCAN+U (U = 2.4 eV on Ni) supercell, relaxed in a fixed cell", "program": "dft", "known_error": ""}, "notes": ["Those differ slightly, which adds to the error of any difference between the runs, and can by itself fail a check.", "It is in an antiferromagnetic supercell of 120 atoms that repeats every 11.4 Å.", "With a U, the energy of elemental Ni has a shift that is fitted to measured formation enthalpies.", "Only the neutral defect was calculated, though in a crystal with a gap a charged one may cost less.", "An element's sites are numbered in the order in which the structure lists them.", "The remaining notes are on the crystal's structure and ground state.", "In our tests on oxides, the gap in r²SCAN with a U missed measured ones by 0.5 eV on average, and was about as often too wide as too narrow.", "r²SCAN+U can choose the wrong magnetic order, or give one to a crystal that really has none."], "caution": "The crystal's structure or ground state is in some doubt; see the notes after the results.", "structure": {"cell": {"a": 4.026, "c": 25.648}, "sites": [["La", "4e", 0, 0, 0.2993], ["La", "4e", 0, 0, 0.4339], ["Ni", "2a", 0, 0, 0], ["Ni", "4e", 0, 0, 0.1196], ["O", "4c", 0, 0.5, 0], ["O", "4d", 0, 0.5, 0.25], ["O", "8g", 0, 0.5, 0.1252]], "relaxed_in": "r²SCAN+U (U = 2.4 eV on Ni)", "starting_structure": "a measured one from the Crystallography Open Database"}, "values": {"formation_energy_with_its_atom_put_in_its_element_eV": -0.06, "element_as": "Ni's fitted energy", "change_of_net_moment_muB": 0.0}, "ground_state": {"method": "r²SCAN+U", "program": "dft", "energy_above_hull_meV_per_atom": 122, "magnetic_order": "antiferromagnetic"}, "notes_on_the_results": {"notes": ["Of the sites that DFT relaxed, the cheapest is Ni2. Since its energy is below zero, the perfect crystal would give up some Ni to the element.", "Relaxing moves the nearest atoms: 4 O by 0.10 to 0.21 Å outwards.", "The crystal's gap in r²SCAN+U is 0.96 eV, and the vacancy leaves no level deep in it, and no free electrons or holes.", "If Ni's charge in the crystal is +2, as was assumed, its vacancy leaves two holes. A U can hold them on single atoms, so relaxations were started with them on chosen atoms, and with none chosen. In the lowest, no single atom with a U takes up much of them. Of the three starts, one ended in that state. The start on 1 Ni at 3.1 Å and 1 Ni at 4.0 Å ended with them on no single atom with a U, 4.54 eV higher. The start with none chosen ended with them on no single atom with a U, 0.51 eV higher. No start put a lone hole on a single anion. Other placements may be lower.", "A learned potential (PET-OMat) gave DFT its first guesses, and found no other low minimum by pushing the atoms around this vacancy. A further starting structure for DFT, on one of the sites, had a new bond between two of the vacancy's anions. That gave the lowest form, though those anions moved apart again. Such a starting structure might lower another site too. Also relaxed: Ni2 from its first guess, 0.17 eV higher (its largest move is O's 0.21 Å and its highest filled level lies about 0.4 eV above the valence band); Ni1, 0.32 eV higher (its largest move is Ni's 0.18 Å).", "The remaining notes are on the crystal's structure and ground state.", "The lowest calculated mixture of competing phases rests on the fitted energy of Ni, with which that metal's compounds are usually off by 0.1 eV for each of its atoms, and seldom by over 0.3. Alloys and other metal-rich compounds of Ni are left out in r²SCAN+U, and one of them might lower the mixture."]}, "run_times": {"this_property": ["The learned potential PET-OMat, relaxations of a supercell with a vacancy (119 atoms, 2 defect positions): 93 s on 16 vCPUs (AMD EPYC).", "r²SCAN+U relaxation in a fixed cell, 6 runs (119 atoms, 8 k-points, spin-polarised): from 7.8 min (10 steps) to 31 min (6 steps) on 16 vCPUs (AMD EPYC), summing to 1.9 h.", "r²SCAN+U relaxation in a fixed cell, with its SCF unconverged (119 atoms, 8 k-points, spin-polarised): 53 min on 16 vCPUs (AMD EPYC).", "r²SCAN+U relaxation in a fixed cell (119 atoms, 8 k-points, spin-polarised, 11 steps): 4.1 h on 32 vCPUs (Intel Xeon).", "r²SCAN+U single point, 2 runs (30 atoms, spin-polarised): 2.0 min (120 k-points) and 3.0 min (32 k-points) on 4 vCPUs (Intel Xeon).", "r²SCAN+U relaxation in a fixed cell, 6 runs (8 k-points, spin-polarised): from 6.5 min (120 atoms, 6 steps) to 39 min (119 atoms, 13 steps) on 16 vCPUs (AMD EPYC), summing to 2.4 h.", "r²SCAN+U single point (119 atoms, 30 k-points, spin-polarised): 15 min on 16 vCPUs (AMD EPYC).", "Together these used 221 vCPU-hours.", "Its runs, timed or not, include those on the perfect crystal, but not any shared ones behind its element's energy."]}}